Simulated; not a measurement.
{"formula": "Sr2NiIr3Si4", "space_group": "P-4m2", "property": "magnetic moments under pressure", "method": {"name": "r²SCAN, from cells of slightly less and more volume with the shape and atoms relaxed, at 0 K", "program": "dft", "known_error": "In our tests of r²SCAN on three strongly magnetic metals, the net moment's fall with pressure was within 12% of the measured one in two of them, but three times too small in YFe₂, and in 29 crystals whose d ln m/d ln V was 1 or more, another meta-GGA found no magnetic order in half, and typically differed by a factor of two in the rest."}, "notes": ["The values leave out spin–orbit coupling."], "caution": "The crystal's structure or ground state is in some doubt; see the notes after the results.", "values": {"log_moment_slope_with_log_volume": null, "hydrostatic_bulk_modulus_GPa": 133}, "structure": {"cell": {"a": 4.163, "c": 10.031}, "sites": [["Sr", "2g", 0, 0.5, 0.2494], ["Ni", "1a", 0, 0, 0], ["Ir", "1b", 0.5, 0.5, 0], ["Ir", "2g", 0, 0.5, 0.6255], ["Si", "1c", 0.5, 0.5, 0.5], ["Si", "1d", 0, 0, 0.5], ["Si", "2g", 0, 0.5, 0.8801]], "relaxed_in": "r²SCAN", "starting_structure": "a calculated one from the Alexandria database"}, "ground_state": {"method": "r²SCAN", "program": "dft", "energy_above_hull_meV_per_atom": 99, "magnetic_order": "ferromagnetic", "kind_of_order_is_decided_in_this_method": false}, "notes_on_the_results": {"notes": ["With 2% less and more volume (steps of 0.02 in ln V), and the shape and atoms relaxed, in the same magnetic order, the pressure changes by +2.82 and −2.52 GPa, which is a bulk modulus of 133 GPa. Each 1% of volume changes a by 0.28% and c by 0.43%.", "The moments are too weak for a slope, at 0.042 μB per atom. From the squeezed cell to the stretched one, the integral of the spin density's size is 0.040, 0.042 and 0.043 μB per atom.", "The remaining notes are on the crystal's structure and ground state.", "The magnetic order is undecided, since the lowest states are too close to rank with confidence. DFT often gives a metal weak moments that the real one lacks, so this one's may not be real."]}, "run_times": {"this_property": ["r²SCAN relaxation in a fixed cell, 7 runs (10 atoms, 486 k-points, spin-polarised): from 26 s to 51 s (both of those: 2 steps) on 16 vCPUs (Intel Xeon), summing to 4.8 min."]}}